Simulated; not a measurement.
{"formula": "ZnCO3", "space_group": "R-3c", "property": "relaxed structure and ground state", "method": {"name": "BLYP", "program": "dft", "in_general": "The crystal is relaxed with density functional theory in a plane-wave PAW code, using BLYP, a GGA functional, with spin. DFT starts from a learned potential's guess (PET-MAD or PET-OMat) where that lies near the starting structure, and from the starting structure too where the guess goes far. A few collinear magnetic orders are tried wherever a moment survives, and the relaxation keeps the starting symmetry unless such an order lowers it. All this is at 0 K, for perfectly ordered crystals, without zero-point energy, spin–orbit coupling, a Hubbard U or long-range dispersion forces."}, "values": {"volume_Å3_per_atom": 10.09, "density_g_per_cm3": 4.13, "formation_energy_eV_per_atom": -1.404, "band_gap_eV": 3.5, "least_direct_gap_eV": 4.42, "magnetic_order": "none"}, "structure": {"cell": {"a": 4.752, "c": 15.484}, "sites": [["Zn", "6b", 0, 0, 0], ["C", "6a", 0, 0, 0.25], ["O", "18e", 0.2732, 0, 0.25]], "relaxed_in": "BLYP", "starting_structure": "a measured one from the Crystallography Open Database", "before_relaxation": {"space_group": "R-3c", "cell": {"a": 4.653, "c": 15.025}, "sites": [["Zn", "6b", 0, 0, 0], ["C", "6a", 0, 0, 0.25], ["O", "18e", 0.2764, 0, 0.25]]}}, "measured": ["Measured at an unlisted temperature: a = 4.653 Å and c = 15.025 Å (American Mineralogist 46, 1283, 1961; COD 9000099). The relaxed volume is 7.5% larger. In the measured cell, the relaxed fractional coordinates put every atom within 0.02 Å of its measured place."], "notes_on_the_results": {"notes": ["Relaxed ZnCO₃: space group R-3c, 10 atoms in the primitive cell, 10.09 Å³ per atom, 4.13 g/cm³", "Neighbours: Zn has 6 O at 2.17 Å [ZnO₆ octahedron]. C has 3 O at 1.30 Å. O has 1 C at 1.30 Å and 2 Zn at 2.17 Å. The shortest Zn–Zn distance is 3.77 Å.", "Formation energy: −1.404 eV per atom, from hcp Zn (space group P6_3/mmc), graphite (space group P6_3/mmc) and O₂ molecules.", "Magnetism: no moments survive from a start with parallel spins.", "Band gap (BLYP): 3.50 eV, indirect, from the zone-boundary point k = (0, 0.5, 1) to a point near k = (0, 0, 0.8). The least direct gap is 4.42 eV, at Γ. Here k is in the reciprocal axes of the conventional cell."]}, "run_times": {"this_calculation": ["BLYP single point, 2 runs (10 atoms): 2 s (432 k-points) and 3 s (100 k-points, spin-polarised) on 4 vCPUs (AMD EPYC).", "BLYP relaxation (10 atoms, 100 k-points, 8 steps): 9 s on 4 vCPUs (AMD EPYC).", "BLYP single point with band energies, 3 runs (10 atoms, 108 k-points): from 1 s (bands at 5 k-points) to 3 s (bands at 91 k-points) on 4 vCPUs (AMD EPYC), summing to 6 s.", "Together these used 80 vCPU-seconds."]}}